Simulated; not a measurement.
{"formula": "MgIr2Al2", "space_group": "P4/mbm", "property": "electric field gradients and quadrupole couplings", "method": {"name": "r²SCAN", "program": "dft", "known_error": "These runs use's own PAW data, which differ from the ground state's."}, "notes": ["The gradients are for atoms at rest. Vzz is the tensor's principal value of largest size. A coupling is the size of eQVzz/h, for the isotope's tabulated quadrupole moment Q (Stone, IAEA, INDC(NDS)-0833, 2021).", "Spin–orbit coupling is left out, which can move the gradients at and beside Ir. In our tests it moved some heavy elements' by next to nothing, and Bi's in Bi₂Se₃ by over half."], "caution": "Some of these results are doubtful; see the notes after them.", "structure": {"cell": {"a": 7.208, "c": 2.907}, "sites": [["Mg", "2a", 0, 0, 0], ["Ir", "4g", 0.1522, 0.6522, 0], ["Al", "4h", 0.3565, 0.8565, 0.5]], "relaxed_in": "r²SCAN", "starting_structure": "a calculated one from the Alexandria database"}, "values": {"sites": {"Mg": {"Vzz_1e21_V_per_m2": 3.73, "asymmetry": 0.0, "isotope": "25Mg", "quadrupole_coupling_size_MHz": 18.0, "highest_NQR_line_MHz": 5.39}, "Ir": {"Vzz_1e21_V_per_m2": -25.5, "asymmetry": 0.62, "Vzz_axis": "along c", "isotope": "191Ir", "quadrupole_coupling_size_MHz": 503, "highest_NQR_line_MHz": 267}, "Al": {"Vzz_1e21_V_per_m2": -1.81, "asymmetry": 0.74, "isotope": "27Al", "quadrupole_coupling_size_MHz": 6.4, "highest_NQR_line_MHz": 1.77}}}, "ground_state": {"method": "r²SCAN", "program": "dft", "energy_above_hull_meV_per_atom": 50, "magnetic_order": "none"}, "notes_on_the_results": {"notes": ["By Löwdin's projections in the DFT code, Ir's d orbitals hold 8.35 electrons, and dxy + dx²−y² − (dxz + dyz)/2 − dz² is +0.18, with z along the axis of Vzz. These counts move charge from anions to cations, so they compare only between sites with like neighbours, and to about 0.03 electron. A positive imbalance makes Vzz more positive, but uneven p orbitals, which aren't counted, often outweigh it.", "The gradient at Ir is less sure than the known error says.", "At Mg and Al, a coarser mesh of k-points may change the gradient by up to a quarter, or by 0.04 × 10²¹ V/m² where it is small.", "The remaining notes are on the crystal's structure and ground state.", "Another structure of this formula, one from Alexandria in space group P4/mbm too but with its atoms arranged differently, lies 12 meV per atom below the crystal."]}, "run_times": {"this_property": ["r²SCAN single point with electric field gradients (10 atoms, 2,560 k-points): 98 s on 4 vCPUs (Intel Xeon).", "r²SCAN single point with electric field gradients on a coarser k-mesh as a check (10 atoms, 1,274 k-points): 18 s on 4 vCPUs (Intel Xeon).", "r²SCAN single point (10 atoms, 550 k-points): 20 s on 4 vCPUs (Intel Xeon).", "Together these used 9.1 vCPU-minutes."]}}